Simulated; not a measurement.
{"material": "amorphous Si₄₁Al₃₈Ca₂₁ oxynitride with 50% N", "nominal_atomic_percent": {"Al": 16.67, "Ca": 9.21, "N": 28.07, "O": 28.07, "Si": 17.98}, "how_its_cells_were_made": "The learned potential PET-MAD-S 1.6 cooled 6 melts of about 102 atoms (starting temperature 3600 to 4200 K) at 80 to 93 K/ps, with its pressure corrected to DFT's, to 45% of their starting temperature, and then to 300 K in a few ps. VASP, in r²SCAN+rVV10 without spin, then relaxed each glass's atoms and volume at 0 K. Springs kept the hot anions from pairing. So fast a quench leaves more disorder than a real glass has, and the composition may really crystallise or unmix.", "cell": "Number 6 of 6. One cell's values scatter about the glass's.", "atoms_in_the_cell": {"Al": 17, "Ca": 9, "N": 29, "O": 29, "Si": 19}, "structure": {"method": "A learned potential's quench, last relaxed in r²SCAN+rVV10 by our DFT code.", "cubic_cell_side_angstrom": 10.765, "positions_angstrom": {"Al": [[6.56, 4.48, 5.08], [1.22, 0.23, 9.7], [9.26, 8.52, 2.32], [8.71, 2.31, 5.06], [3.59, 8.96, 2.64], [2.13, 0.71, 4.18], [5.32, 1.61, 4.55], [6.18, 3.33, 10.5], [9.91, 7.55, 4.97], [6.85, 5.04, 8.24], [3.79, 4.74, 1.61], [6.27, 10.29, 1.7], [0.49, 8.42, 8.57], [1.63, 8.83, 5.61], [4.08, 7.06, 5.44], [3.31, 4.49, 9.97], [7.57, 1.71, 1.76]], "Ca": [[2.81, 1.92, 0.69], [5.59, 6.89, 10.49], [3.57, 0.56, 7.15], [8.21, 5.25, 1.86], [1.55, 6.11, 3.42], [10.36, 3.41, 0.0], [6.49, 9.03, 7.46], [9.68, 0.26, 7.16], [8.96, 10.02, 10.57]], "N": [[3.9, 5.28, 5.88], [3.98, 5.48, 3.23], [0.92, 7.46, 10.16], [1.99, 8.99, 7.49], [6.33, 2.22, 8.98], [10.67, 4.22, 2.94], [8.26, 2.28, 6.84], [2.03, 3.63, 7.17], [2.26, 8.04, 1.74], [5.24, 3.39, 4.35], [3.57, 8.18, 9.74], [10.36, 3.29, 5.68], [9.62, 7.5, 8.73], [3.39, 5.94, 0.32], [2.1, 9.68, 3.79], [7.85, 9.65, 2.43], [2.2, 3.58, 4.45], [5.1, 10.37, 9.16], [4.68, 9.56, 1.24], [6.46, 0.87, 3.23], [1.21, 1.56, 2.78], [6.95, 0.6, 0.38], [8.21, 4.01, 4.33], [10.43, 2.7, 8.44], [10.62, 9.92, 1.89], [6.19, 6.38, 4.73], [1.83, 3.52, 10.0], [8.42, 7.5, 6.2], [8.67, 4.97, 7.67]], "O": [[5.76, 1.35, 6.35], [2.57, 6.37, 7.94], [3.79, 0.81, 4.68], [0.02, 7.84, 3.23], [6.93, 9.24, 4.94], [4.45, 8.01, 6.95], [0.44, 1.18, 0.24], [8.7, 0.55, 4.73], [10.66, 8.95, 5.71], [2.66, 10.55, 10.58], [9.68, 5.46, 0.08], [9.33, 1.61, 1.9], [10.46, 5.89, 5.01], [10.69, 10.07, 9.03], [1.95, 1.29, 8.52], [4.21, 4.54, 8.5], [1.4, 1.29, 5.73], [2.36, 3.78, 1.9], [9.14, 7.83, 0.68], [4.51, 3.53, 0.42], [8.5, 7.4, 3.66], [6.17, 6.44, 1.88], [7.28, 3.29, 1.13], [4.61, 7.99, 3.72], [6.96, 6.84, 8.24], [6.53, 4.93, 9.93], [2.38, 7.36, 5.11], [7.73, 10.56, 8.64], [6.29, 4.0, 6.88]], "Si": [[5.32, 6.54, 3.23], [7.4, 7.6, 4.88], [9.43, 3.48, 7.34], [3.17, 7.91, 8.04], [4.08, 9.73, 10.36], [10.06, 6.93, 10.34], [1.35, 2.86, 8.57], [7.57, 10.45, 3.88], [2.43, 7.35, 0.14], [9.88, 4.48, 4.43], [1.32, 2.95, 5.79], [8.59, 6.7, 7.68], [1.07, 8.97, 2.58], [1.29, 3.27, 2.99], [6.62, 2.39, 7.3], [6.5, 0.56, 9.5], [3.84, 4.29, 4.52], [3.17, 4.94, 7.32], [10.75, 0.83, 1.81]]}}, "density": {"method": "The volume that VASP's r²SCAN+rVV10 gave after the learned potential's quench.", "known_error": "It was 4% from the measured density (root mean square) in 45 oxide glasses and dense films.", "g_per_cm3": 2.96}, "thermal_conductivity": {"method": "Calculated by the harmonic theory of Allen and Feldman, in r²SCAN+rVV10 without spin, by our plane-wave PAW DFT code. That relaxed the cell's atoms again at its volume, to 0.003 eV/Å, and found its force constants by perturbation theory, at 500 eV and Γ. They were interpolated to 4×4×4 wavevectors, with the long-ranged forces of the Born charges. A mode's diffusivity sums its couplings to the others by the heat flux, and we gave that sum's delta function a Gaussian's standard deviation of 1.4 meV, which is four spacings of the lower half of the modes. The modes have Bose–Einstein statistics, and the structure is frozen at every temperature. Anharmonicity, the long free paths of sound waves, any electrons' heat and a film's interfaces are left out.", "known_error": "It usually reads low, and it failed its check on films. For about 55 bulk oxide glasses at room temperature, it gave a median 0.8 of the measured value, and 0.65 to 1.1 for eight in ten. About a quarter of those were measured as diffusivities, which we multiplied by our own heat capacities. For 19 oxide and nitride films the median was 0.8 too, but that range was 0.5 to 1.6, and it predicted the changes between one laboratory's films no better than assuming none. In–Zn and In–Ga–Zn oxides read 0.45 to 0.75, and no oxide of Hf or Zr could be checked. Other temperatures are nearly unchecked, and the cold values can be much lower still, as Si₃N₄'s was at 100 K.", "at_300_k_w_per_m_k": 1.14, "along_x_y_and_z_at_300_k_w_per_m_k": [1.16, 1.12, 1.12], "by_temperature_w_per_m_k": {"100 K": 0.48, "150 K": 0.73, "200 K": 0.911, "250 K": 1.04, "300 K": 1.14, "400 K": 1.26, "500 K": 1.34, "600 K": 1.38}}, "dielectric_response": {"method": "Perturbation theory in r²SCAN+rVV10 by our DFT code, on a shifted 2×2×2 mesh, with the ions' part from the harmonic modes at Γ. One soft mode can dominate that part in a cell.", "known_error": "These weren't themselves checked against measurements. In 356 oxide cells both constants were a median 2% above those of a method in VASP, whose static constant erred by about 25% against measured oxides. That one was 1.6 to 1.8 times too high for five of nine films with much La or Zr, and only 0.4 to 0.6 of the four highest measured constants, those of Nb₂O₅, SrTa₂O₆, LaLuO₃ and a bismuth borate.", "electronic_dielectric_constant": 3.39, "static_dielectric_constant": 9.74, "mean_born_charges_e": {"Al": 2.67, "Ca": 2.45, "N": -2.32, "O": -2.0, "Si": 3.04}}, "run_times": ["r²SCAN+rVV10 relaxation, perturbation theory with a field and Allen–Feldman sums in our DFT code (103 atoms): 351 s on 16 vCPUs (AMD EPYC)."]}